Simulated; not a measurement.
{"formula": "MnPt5Ga", "space_group": "P4/mmm", "property": "Bader charges", "method": {"name": "r²SCAN, with Bader's analysis of the density", "program": "our DFT code", "known_error": "In our tests on over 100 crystals, our DFT code's and VASP's mean charges of an element differed by 0.01 e in the median, and by about 0.3 e at most, in perchlorates, where our DFT code's match a calculation with all the electrons."}, "notes": ["Sites are numbered by element in the order of the structure's list, and are given only where an element's atoms differ by 0.05 e or more.", "A Bader charge is not an oxidation state: in a salt it's usually smaller, and in an alloy it also counts how the atoms share the space.", "Our own script averages the atoms' charges, and gives any maximum of the density on a bond between two like atoms of a non-metal or metalloid to those atoms.", "Electrons between the atoms, as in an electride, count as an atom's unless the density has a maximum there.", "The values leave out spin–orbit coupling.", "The remaining notes are on the crystal's structure and ground state.", "r²SCAN can give a metal moments that are too large, or that the real one lacks, and can choose the wrong order."], "values": {"mean_charges_e": {"Mn": 1.15, "Pt": -0.4, "Ga": 0.86}, "charges_of_unlike_sites_e": {"Pt1": -0.36, "Pt2": -0.41}, "mean_basin_volumes_Å3": {"Mn": 9.6, "Pt": 18.0, "Ga": 10.3}}, "structure": {"cell": {"a": 3.903, "c": 7.225}, "sites": [["Mn", "1a", 0, 0, 0], ["Pt", "1c", 0.5, 0.5, 0], ["Pt", "4i", 0, 0.5, 0.2735], ["Ga", "1d", 0.5, 0.5, 0.5]], "relaxed_in": "r²SCAN", "starting_structure": "a calculated one from the Alexandria database"}, "ground_state": {"method": "r²SCAN", "program": "our DFT code", "energy_above_hull_meV_per_atom": 70, "magnetic_order": "ferromagnetic"}, "run_times": {"this_property": ["Our DFT code, r²SCAN single point with Bader charges (7 atoms, 784 k-points, spin-polarised): 1.8 min on 4 vCPUs (Intel Xeon)."]}}